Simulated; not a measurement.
{"stack_from_the_bottom_up": "MoSi2(110) | about 12 F atoms per nm² | MoSi2(110)", "subject": "The electrical resistance and the adhesion of a join that holds foreign atoms, such as an etch, a precursor or the air leaves, as at the floor of a via in a chip's wiring.", "series": ["Conductors on both sides of about 12 F atoms per nm² (what changes is the conductor)", "F between two crystals of MoSi2(110) (what changes is its amount)", "About 12 foreign atoms per nm² between two crystals of MoSi2(110) (what changes is their element)"], "method": {"structure": "Plane-wave PAW r²SCAN in our DFT code, at 0 K, with a smooth cutoff centred on 570 eV and no spin–orbit coupling. The slab has 131 atoms and 71 Å², with vacuum beyond it and a dipole correction. Its crystals share one plane lattice, at which each bulk was relaxed along the normal. Each lead's outer planes keep that bulk's spacing, and the upper ones move as one block. The rest was relaxed with 12 k-points in the plane and 0.2 eV of Gaussian smearing, without spin.", "search": "The learned potentials PET-MAD-XS and PET-MAD proposed forms, in 1,215 relaxations and short anneals. Those varied each crystal's translation and twin, the foreign atoms' places, those of a compound's unlike atoms, and the number of each lead's atoms at its face (by whole formula units), which come from or go to its bulk. 2 of 4 independent searches ended within 0.01 J/m² of PET-MAD's lowest. r²SCAN relaxed 14 forms, and the lowest that kept both leads' crystals whole is given. The faces, their orientation and the repeat were chosen, and the foreign atoms were kept at the join and from forming a gas's molecules, so their loss wasn't tried.", "resistance": "Landauer transmission at zero bias between two semi-infinite perfect crystals, from plane-wave PAW DFT in our DFT code, in r²SCAN, PBEsol and LAK (the meta-GGA of Lebeda, Aschebrock and Kümmel), all on one structure. The junction's potential comes from a slab of 251 atoms, with about 15 Å or more of each crystal, k-points that span 38 Å or more, a Gaussian smearing of 0.1 eV and no search for lower electronic states. Each crystal's potential comes from a bulk run of its own. The plane waves fade out smoothly around 570 eV in r²SCAN, 510 eV in PBEsol and 570 eV in LAK. The conductance per area, G, is averaged over the electrons' energies at 300 K, with the atoms at rest, and is summed over 1,511 inequivalent k-points in r²SCAN, which the program refined. With G₁ and G₂ the perfect crystals' ballistic conductances, the specific resistance is 1/G − (1/G₁ + 1/G₂)/2, a formula that takes the arriving electrons' directions to be randomised. 1 fΩ m² is 10⁻¹⁵ Ω m².", "adhesion": "The work of separation is the least that was found for a cut at the join, with the foreign atoms free to take any place on either face, so a fast crack may need more. The leads' atoms only relax after each such move, though that can rebuild a face. None comes from or goes to the bulk on parting, so the faces keep any vacancies of the join. The potentials relaxed 932 partings, and r²SCAN their best 6. Those came from two independent searches, whose works agreed within 0.01 J/m². They tried other places for the foreign atoms only in cuts that ran among them or within about a plane of the nearest, though then from any depth, and only relaxed the other cuts. Each half keeps the stack's plane lattice, and was shaken and relaxed by r²SCAN, with no other search for reconstructions. The energies are single points with 28 k-points and 0.15 eV of smearing, extrapolated to none, each with a search for lower electronic states, which tries other magnetic orders in r²SCAN only. PBEsol and RPBE use r²SCAN's structures, scaled evenly to their own mean volume of the two leads."}, "checks_and_errors": {"resistance": "This method missed its lab check. On sharp joins of 27 pairs of elemental metals, the main method differed from the resistances measured in cold, mostly sputtered multilayers by a factor of 1.8 on average, with 16 too high, and several off by over threefold. A magnet counted by a quarter of the sum of its two spins' resistances. Without the 4 pairs that mix most in those samples the mean factor was 1.6. Where two pairs' measurements differ by over 75%, it ordered them rightly 83% of the time. Through a layer of h-BN it was many orders of magnitude under the one measurement, whose transferred sheet may not have been in clean contact. We found no usable measurement for a conducting liner, a residue or a compound's join. As a second code, SIESTA with TBtrans repeated 88 of our smaller junctions in PBEsol, on the same structures and by the same formula. Of those, 53 had a liner or residue, and 81 were drawn at random. It gave no result on 2 more. It hadn't finished 2 more. Our DFT code's whole resistance differed from SIESTA's by a median 1.9%, and by at most 17%.", "adhesion": "Works of adhesion missed our lab check, on 12 similar pairs, nearly all with Cu. Clean cells at 0 K differed from the measurements, most of which were made hot, by 99% of their size on average (10 too high).", "our_tests_of_these_stacks": "In 12 stacks, longer leads with refined k-points moved the resistance by under 4%, but by 9% through graphene. In eight, denser k-points moved the work by under 1%. The structure is far less sure. Nearly tied forms have differed twofold in resistance. In ten such joins a repeat of 1.6 to 2 times the area, with nearly the same amount, changed the resistance by a median 11% and by up to 33%. It changed the work by a median 11% and by up to 43%, except that the weakest join's doubled. Those changes include any misses of the searches. In 12 drawn at random, a search of twice the effort from another seed ended over 0.01 J/m² lower twice and higher twice, by up to 0.09 J/m² (about 4% of a typical work). ", "limits": "A join with foreign atoms is in the lowest form that was found with the conductors' faces free to rearrange, and not as a process would leave it. Leads of one conductor are aligned or twinned, so their clean join has no ordinary grain boundary and little or no resistance, whereas two conductors' has its own. The repeat is too small for wide islands. Semilocal functionals can make an oxide or a halide conduct too well."}, "layers_in_r²SCAN": {"lower MoSi2": {"crystal": "C11b", "surface_cells": 4, "principal_strains_in_the_plane_percent": [0.0, 0.0], "strain_along_the_normal_percent": 0.0}, "F": {"atoms": {"F": 8}, "atoms_per_nm2": 11.3, "range_of_their_heights_A": 0.83}, "upper MoSi2": {"crystal": "C11b", "surface_cells": 4, "principal_strains_in_the_plane_percent": [0.0, 0.0], "strain_along_the_normal_percent": 0.0, "least_angle_between_its_closest_rows_and_those_of_the_crystal_below_deg": 0}, "the_conductor's_atoms_at_the_join_beyond_two_perfect_faces": 3}, "resistance": {"by_method": {"r²SCAN": {"specific_resistance_fOhm_m2": 645, "conductance_per_fOhm_m2": 0.00153, "perfect_crystal's_ballistic_conductance_per_fOhm_m2": 0.113, "percent_of_channels_reflected": 98.6, "program's_estimate_of_the_k_sum's_error_in_the_conductance_percent": 1.0}, "PBEsol": {"specific_resistance_fOhm_m2": 409, "conductance_per_fOhm_m2": 0.002397, "perfect_crystal's_ballistic_conductance_per_fOhm_m2": 0.121, "percent_of_channels_reflected": 98.0, "program's_estimate_of_the_k_sum's_error_in_the_conductance_percent": 1.0}, "LAK": {"specific_resistance_fOhm_m2": 685, "conductance_per_fOhm_m2": 0.00144, "perfect_crystal's_ballistic_conductance_per_fOhm_m2": 0.104, "percent_of_channels_reflected": 98.6, "program's_estimate_of_the_k_sum's_error_in_the_conductance_percent": 1.0}}, "range_across_methods_as_percent_of_their_mean": 47.6, "what_it_adds_to_a_via_of_10_by_10_nm_in_r²SCAN_ohm": 6450}, "adhesion": {"the weakest cut": {"work_of_separation_J_m2": {"r²SCAN": 0.36, "PBEsol": 0.28, "RPBE": 0.06}, "F_atoms_on_each_half": {"lower": 0, "upper": 8}, "outer_layers_of_each_relaxed_half_ending_at_its_face": {"lower": "8 Si + 4 Mo / 8 Si + 4 Mo", "upper": "7 Si + 4 Mo / 1 Mo / 8 F + 3 Si (over 1.1 Å)"}, "work_functions_of_the_parted_faces_in_r²SCAN_eV": {"lower half": 4.12, "upper half": 6.07}}}, "other_low_forms": [{"r²SCAN_energy_over_the_given_form_J_m2": 0.062, "r²SCAN_specific_resistance_fOhm_m2": 178, "spin": "Unlike the given form's, its transmission has moments of up to 0.8 μB.", "doubts": ["Some of these results are doubtful; see the notes after them."], "notes_on_the_results": {"doubts": ["In r²SCAN: a crystal has few channels. "]}}, {"r²SCAN_energy_over_the_given_form_J_m2": 0.073, "r²SCAN_specific_resistance_fOhm_m2": 203, "doubts": ["Some of these results are doubtful; see the notes after them."], "notes_on_the_results": {"doubts": ["In r²SCAN: a crystal has few channels. "]}}], "with_copper_for_comparison": {"Cu(111) | about 12 F atoms per nm² | Cu(111)": {"specific_resistance_fOhm_m2": {"r²SCAN": 7.28, "PBEsol": 5.75, "LAK": 8.0}, "work_of_separation_J_m2": {"r²SCAN": 0.87, "PBEsol": 0.69, "RPBE": 0.22}}}, "bonds_and_charges_in_r²SCAN": {"F": {"its_atoms": {"F": {"atoms": 8, "mean_bader_charge_e": -0.89}}, "their_neighbours": {"F-F": {"shortest_A": 2.43}, "F-Si": {"shortest_A": 1.61, "within_2.02_A": {"for_each_atom": 1.0, "mean_A": 1.64}}, "F-Mo": {"shortest_A": 2.28, "within_2.42_A": {"for_each_atom": 0.4, "mean_A": 2.34}}}, "the_leads'_atoms_that_it_touches_beyond_that_range": {"Mo": {"atoms": 3, "mean_bader_charge_e": 0.42}, "Si": {"atoms": 3, "mean_bader_charge_e": 1.86}}}, "the leads' deeper relaxed planes": {"lower MoSi2": {"Si": {"atoms": 16, "mean_bader_charge_e": -0.07}, "Mo": {"atoms": 8, "mean_bader_charge_e": 0.15}}, "upper MoSi2": {"Mo": {"atoms": 8, "mean_bader_charge_e": 0.16}, "Si": {"atoms": 16, "mean_bader_charge_e": -0.08}}}, "net_bader_charge_e_per_nm2": {"F": -10.1}}, "notes": ["From the bottom up, the repeat's layers of atoms around the F are 8 Si + 4 Mo / 3 F / 5 F + 3 Si (over 0.8 Å) / 1 Mo / 7 Si + 4 Mo, with 2.4, 0.9, 1.9 and 0.8 Å between their mean heights. One plane there is crossed by no bond of under 3.0 Å between the leads' atoms.", "On parting, 1 Si of the leads moved by over 1 Å (up to 1.3), and the work includes whatever that rebuilding gains.", "A small or negative work, as in RPBE, is unsure, since these methods have no long-range dispersion and only r²SCAN relaxed the gap.", "In r²SCAN, PBEsol and LAK: a crystal has few channels. "], "structure": {"about": "The relaxed slab. Its first 24 atoms and its next 24 are perfect crystal, which the lower and the upper lead continue.", "cell_A": [[9.0348, 0.0, 0.0], [4.4962, 7.8366, 0.0], [0.0, 0.0, 38.0]], "atoms_A": [["Si", 2.268, 1.314, 8.764], ["Si", 9.034, 5.232, 8.764], ["Si", 6.786, 1.314, 8.764], ["Si", 4.517, 5.232, 8.764], ["Si", 9.014, 2.604, 8.764], ["Si", 6.745, 6.523, 8.764], ["Si", 4.497, 2.604, 8.764], ["Si", 11.262, 6.523, 8.764], ["Mo", 0.0, 0.0, 8.764], ["Mo", 6.765, 3.918, 8.764], ["Mo", 4.517, 0.0, 8.764], ["Mo", 2.248, 3.918, 8.764], ["Si", 10.169, 3.273, 6.5], ["Si", 7.899, 7.191, 6.5], ["Si", 5.651, 3.273, 6.5], ["Si", 12.417, 7.191, 6.5], ["Si", 7.88, 4.564, 6.5], ["Si", 1.114, 0.645, 6.5], ["Si", 3.362, 4.564, 6.5], ["Si", 5.632, 0.645, 6.5], ["Mo", 7.9, 1.959, 6.5], ["Mo", 5.631, 5.877, 6.5], ["Mo", 3.383, 1.959, 6.5], ["Mo", 10.148, 5.877, 6.5], ["Mo", 7.169, 4.107, 28.27], ["Mo", 0.404, 0.189, 28.27], ["Mo", 2.652, 4.107, 28.27], ["Mo", 4.921, 0.189, 28.27], ["Si", 7.19, 1.503, 28.27], ["Si", 4.92, 5.421, 28.27], ["Si", 2.672, 1.503, 28.27], ["Si", 9.438, 5.421, 28.27], ["Si", 4.901, 2.794, 28.27], ["Si", 11.666, 6.712, 28.27], ["Si", 9.418, 2.794, 28.27], ["Si", 7.149, 6.712, 28.27], ["Mo", 6.035, 6.066, 30.534], ["Mo", 8.304, 2.148, 30.534], ["Mo", 10.552, 6.066, 30.534], ["Mo", 3.786, 2.148, 30.534], ["Si", 6.055, 3.462, 30.534], ["Si", 12.82, 7.38, 30.534], ["Si", 10.572, 3.462, 30.534], ["Si", 8.303, 7.38, 30.534], ["Si", 3.766, 4.753, 30.534], ["Si", 6.035, 0.834, 30.534], ["Si", 8.283, 4.753, 30.534], ["Si", 1.518, 0.834, 30.534], ["Si", 10.196, 3.267, 15.534], ["Si", 7.9, 7.191, 15.52], ["Si", 5.658, 3.304, 15.524], ["Si", 12.44, 7.191, 15.534], ["Si", 7.843, 4.57, 15.526], ["Si", 1.098, 0.624, 15.544], ["Si", 3.348, 4.553, 15.539], ["Si", 5.632, 0.622, 15.514], ["Mo", 7.896, 1.966, 15.514], ["Mo", 5.628, 5.879, 15.446], ["Mo", 3.395, 1.952, 15.516], ["Mo", 10.137, 5.871, 15.505], ["Si", 9.038, 5.232, 13.313], ["Si", 2.272, 1.315, 13.32], ["Si", 4.517, 5.233, 13.302], ["Si", 6.79, 1.316, 13.313], ["Si", 6.742, 6.522, 13.299], ["Si", 9.011, 2.602, 13.318], ["Si", 11.26, 6.52, 13.314], ["Si", 4.493, 2.6, 13.316], ["Mo", 6.77, 3.91, 13.269], ["Mo", 9.03, 0.01, 13.273], ["Mo", 2.25, 3.915, 13.282], ["Mo", 4.518, -0.002, 13.278], ["Si", 7.895, 7.188, 11.024], ["Si", 10.164, 3.269, 11.029], ["Si", 12.41, 7.189, 11.028], ["Si", 5.645, 3.268, 11.026], ["Si", 1.12, 0.651, 11.028], ["Si", 7.887, 4.565, 11.026], ["Si", 5.637, 0.648, 11.026], ["Si", 3.366, 4.565, 11.026], ["Mo", 5.63, 5.877, 11.026], ["Mo", 7.9, 1.959, 11.022], ["Mo", 10.149, 5.876, 11.025], ["Mo", 3.383, 1.958, 11.026], ["Mo", 6.034, 6.078, 21.596], ["Mo", 8.257, 2.127, 21.505], ["Mo", 10.572, 6.057, 21.532], ["Mo", 3.796, 2.195, 21.561], ["Si", 6.073, 3.48, 21.524], ["Si", 12.811, 7.365, 21.517], ["Si", 10.605, 3.494, 21.451], ["Si", 10.937, 6.143, 19.132], ["Si", 3.778, 4.754, 21.48], ["Si", 8.357, 7.409, 21.463], ["Si", 8.274, 4.744, 21.471], ["Si", 1.511, 0.835, 21.52], ["Mo", 0.405, 0.207, 23.775], ["Mo", 7.181, 4.105, 23.777], ["Mo", 4.931, 0.182, 23.749], ["Mo", 2.648, 4.117, 23.765], ["Si", 4.917, 5.425, 23.735], ["Si", 7.153, 1.481, 23.709], ["Si", 9.427, 5.415, 23.728], ["Si", 2.667, 1.503, 23.734], ["Si", 11.67, 6.732, 23.717], ["Si", 4.915, 2.793, 23.723], ["Si", 7.16, 6.721, 23.724], ["Si", 9.421, 2.801, 23.729], ["Mo", 8.302, 2.148, 26.026], ["Mo", 6.033, 6.066, 26.018], ["Mo", 3.788, 2.147, 26.027], ["Mo", 10.551, 6.069, 26.028], ["Si", 12.811, 7.383, 26.002], ["Si", 6.052, 3.455, 26.002], ["Si", 8.303, 7.381, 25.979], ["Si", 10.569, 3.462, 25.995], ["Si", 6.038, 0.835, 25.994], ["Si", 3.768, 4.754, 25.997], ["Si", 1.522, 0.84, 26.007], ["Si", 8.291, 4.756, 26.007], ["F", 11.014, 7.765, 18.669], ["F", 3.627, 1.731, 17.938], ["F", 5.14, 3.564, 18.46], ["F", 7.795, 2.14, 17.837], ["F", 9.921, 5.736, 17.892], ["F", 3.278, 5.651, 18.457], ["F", 0.528, 0.602, 18.563], ["F", 9.943, 3.048, 18.562], ["Si", 4.496, 2.298, 19.24], ["Mo", 6.055, 0.903, 20.679], ["Si", 8.868, 1.96, 19.102]]}, "run_times": ["r²SCAN relaxation of a bulk crystal, in our DFT code (3 atoms): 21 s on 8 vCPUs (AMD EPYC).", "r²SCAN relaxation of the bulk crystals on their common plane lattice, in our DFT code (3 atoms): 36 s on 8 vCPUs (AMD EPYC).", "search for the stack's forms with the learned potentials PET-MAD-XS and PET-MAD, 4 runs (128 to 131 atoms): 1,749 to 4,361 s each on 16 vCPUs (AMD EPYC).", "r²SCAN relaxation of the stack, in our DFT code, 14 runs (125 to 134 atoms): 251 to 1,485 s each on 16 vCPUs (AMD EPYC, AMD EPYC 9755, Intel Xeon).", "r²SCAN single point of a strained bulk crystal, in our DFT code (3 atoms): 44 s on 8 vCPUs (AMD EPYC).", "r²SCAN single point, in our DFT code, 3 runs (131 atoms): 1,429 to 2,406 s each on 32 vCPUs (AMD EPYC, Intel Xeon).", "r²SCAN relaxation of the stack, in our DFT code (131 atoms): 496 s on 32 vCPUs (AMD EPYC).", "r²SCAN single point, in our DFT code (131 atoms): 46 s on one H100.", "search for the weakest cut with the learned potentials PET-MAD-XS and PET-MAD, 2 runs (131 atoms): 505 to 794 s each on 16 vCPUs (AMD EPYC).", "r²SCAN relaxation of one of the parted halves, in our DFT code, 12 runs (60 to 71 atoms): 52 to 899 s each on 16 vCPUs (AMD EPYC, AMD EPYC 9R45, Intel Xeon).", "r²SCAN single point, in our DFT code, 2 runs (60 to 71 atoms): 988 to 1,744 s each on 16 vCPUs (Intel Xeon).", "PBEsol relaxation of a bulk crystal, in our DFT code (3 atoms): 15 s on 16 vCPUs (AMD EPYC).", "PBEsol single point, in our DFT code, 2 runs (60 to 71 atoms): 651 to 1,213 s each on 16 vCPUs (Intel Xeon).", "RPBE relaxation of a bulk crystal, in our DFT code (3 atoms): 21 s on 16 vCPUs (AMD EPYC).", "RPBE single point, in our DFT code, 2 runs (60 to 71 atoms): 267 to 430 s each on 16 vCPUs (AMD EPYC, AMD EPYC 9R45).", "PBEsol single point, in our DFT code (131 atoms): 29 s on one H100.", "RPBE single point, in our DFT code (131 atoms): 38 s on one H100.", "r²SCAN transmission in our DFT code, 6 runs (251 atoms): 111 to 1,759 s each on one H100.", "PBEsol transmission in our DFT code, 2 runs (251 atoms): 107 to 632 s each on one H100.", "LAK transmission in our DFT code, 2 runs (251 atoms): 138 to 1,001 s each on one H100."]}